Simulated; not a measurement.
{"formula": "SrPdBi", "space_group": "Pnma", "property": "dilute substitutional solute", "of": {"solute": "Cu"}, "method": {"name": "r²SCAN+rVV10 supercell, relaxed in a fixed cell and corrected for its strain", "program": "dft", "known_error": "In pure non-magnetic metals, plain r²SCAN missed 22 measured heats of solution by 0.13 eV on average and up to 0.5, 32 changes of volume by 0.6 Å³ and up to 3.8, with transition metals' the worst, and 18 bindings with a vacancy by 0.07 eV and up to 0.2, and all three heats at saturation were 0.3 to 0.7 eV too high; no compound was checked."}, "notes": ["One atom of Cu took the place of one of Pd or Bi or Sr in a supercell of 48 atoms that repeats every 11.4 Å, and the atoms were relaxed in the fixed cell. Each of three unlike sites was calculated.", "The values leave out spin–orbit coupling."], "caution": "The crystal's structure or ground state is in some doubt; see the notes after the results.", "structure": {"cell": {"a": 7.855, "b": 4.838, "c": 8.201}, "sites": [["Sr", "4c", 0.0098, 0.25, 0.1997], ["Pd", "4c", 0.3126, 0.25, 0.9181], ["Bi", "4c", 0.19, 0.25, 0.5915]], "relaxed_in": "r²SCAN+rVV10", "starting_structure": "a calculated one from the Open Quantum Materials Database"}, "values": {"replaces": "Pd", "heat_of_solution_from_its_element_eV": 0.3, "chemical_potential_of_the_replaced_atom_for_that_heat_from_its_element_eV": -0.45, "heat_of_solution_at_saturation_eV": 0.3, "change_of_volume_Å3_per_solute_atom": -1.4}, "ground_state": {"method": "r²SCAN+rVV10", "program": "dft", "energy_above_hull_meV_per_atom": 0, "magnetic_order": "none"}, "notes_on_the_results": {"notes": ["Its heat of solution on Pd is 0.30 eV, counted from fcc Cu (space group Fm-3m). That is for the growth of the host that favours the solute most, with a chemical potential, counted from the element at 0 K, of −0.45 eV for Pd, in equilibrium with solid Sr₁₁Bi₁₀ from the Materials Project and solid Sr₂Pd₃Bi₄ (structure by analogy). The heat would be 1.26 eV on Bi and 1.80 eV on Sr, in the growth that favours each. So those differences needn't be site preferences. The Cu prefers the site of Pd to that of Sr by 1.51 eV where the host is grown poorest in Pd, the site of Pd to that of Bi by 0.80 eV where it is poorest in Bi, and the site of Pd to that of Sr by 1.50 eV where it is poorest in Sr. None of the compounds of Cu that were calculated would form first in that growth, so the heat at saturation is the same. The higher the heat at saturation, the less dissolves.", "With the Cu on Pd, relaxing moves the nearest atoms: 4 Bi by 0.04 Å inwards on average; 3 Sr by 0.02 Å outwards. The Cu ends 0.07 Å off the site, and as nearest neighbours has 4 Bi at 2.76 to 2.88 Å and 3 Sr at 3.30 to 3.39 Å. By the cell's stress and the host's bulk modulus, each atom of Cu would shrink the crystal by 1.4 Å³, or 5% of a mean atom's volume. The Cu has next to no moment.", "On Bi the Cu would change the volume by −12.3 Å³, and has 4 Pd at 2.68 to 3.29 Å and 3 Sr at 3.26 Å. On Sr it would change the volume by −10.8 Å³, ends 1.15 Å off the site, and has 3 Pd at 2.77 Å, 3 Bi at 2.93 to 2.96 Å and 1 Sr at 2.98 Å.", "No site between the atoms was calculated. Each cell was relaxed again after the Cu had been pushed 0.3 Å off its place, so that no symmetry could hold it. That gained no more than 0.02 eV. A lower form may still have been missed. Zero-point motion and the entropy of vibrations are left out.", "The remaining notes are on the crystal's structure and ground state.", "Learned potentials relaxed some other structures of this formula and put them higher, and DFT didn't calculate them, so one may still be lower."]}, "run_times": {"this_property": ["Choice of a supercell: 2 s on 16 vCPUs (AMD EPYC).", "r²SCAN+rVV10 single point, 9 runs: from 23 s (12 atoms, 500 k-points) to 5.7 min (48 atoms, 5×5×5 k-mesh) on 16 vCPUs (Intel Xeon), summing to 19 min.", "r²SCAN+rVV10 relaxation in a fixed cell, 9 runs (48 atoms, 16 k-points): from 27 s (4 steps) to 3.2 min (5 steps) on 16 vCPUs, summing to 13 min.", "Together these used 8.4 vCPU-hours.", "Its runs, timed or not, include those on the perfect crystal, but not any shared ones behind its elements' energies and its competing phases."]}}